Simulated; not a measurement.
{"formula": "ZnMn4O8", "space_group": "R-3m", "property": "effective masses", "method": {"name": "r²SCAN+U without spin–orbit coupling or phonons, as the bare bands' conductivity masses, averaged over each edge's carriers at 300 K", "program": "The DFT code and BoltzTraP2 26.3.1"}, "notes": ["A carrier's mass is the harmonic mean over directions.", "The distance to the next band is the least at one k-point, among the states within 0.1 eV of the edge.", "The moments are held in their order, which a real crystal may have lost at 300 K. Another order, even of nearly the same energy, can halve or double a heavy mass.", "Values are capped at 50 mₑ. A heavier mass is only rough, and the interpolation's noise can make it far too light.", "These masses can depend strongly on the U, and with the same U two codes differed by a quarter in one of our tests. Real carriers in such a crystal may hop as small polarons, which are left out.", "The remaining notes are on the crystal's structure and ground state.", "In our tests on oxides, the gap in r²SCAN with a U missed measured ones by 0.5 eV on average, and was about as often too wide as too narrow.", "r²SCAN+U can choose the wrong magnetic order, or give one to a crystal that really has none."], "caution": "Some of these results are doubtful; see the notes after them.", "structure": {"cell": {"a": 5.863, "c": 14.855}, "sites": [["Zn", "3a", 0, 0, 0], ["Mn", "3b", 0, 0, 0.5], ["Mn", "9d", 0.5, 0, 0.5], ["O", "6c", 0, 0, 0.2316], ["O", "18h", 0.1503, 0.8497, 0.098]], "relaxed_in": "r²SCAN+U (U = 1.7 eV on Mn)", "starting_structure": "a calculated one from the Alexandria database"}, "values": {"electron_mass_mₑ": 3.5, "electron_masses_by_direction_mₑ": {"in the ab plane": 2.4, "along c": "over 50"}, "electron_density_of_states_mass_mₑ": 12, "effective_density_of_conduction_states_at_300_K_per_cm3": 1e+21, "distance_to_the_next_conduction_band_of_its_spin_eV": 0.01, "hole_mass_mₑ": 1.5, "hole_masses_by_direction_mₑ": {"in the ab plane": 0.99, "along c": "over 50"}, "hole_density_of_states_mass_mₑ": 5.5, "effective_density_of_valence_states_at_300_K_per_cm3": 3.2e+20, "distance_to_the_next_valence_band_of_its_spin_eV": 0.63}, "ground_state": {"method": "r²SCAN+U", "program": "dft", "energy_above_hull_meV_per_atom": 102, "magnetic_order": "antiferromagnetic", "kind_of_order_is_decided_in_this_method": false}, "notes_on_the_results": {"notes": ["Electrons: 2.37 mₑ in the ab plane and 380 along c, with a harmonic mean of 3.55. Their density-of-states mass, with all bands and valleys, is 11.8 mₑ. At the edge's own wavevector, the next band of its spin lies 0.17 eV higher. Among the states within 0.1 eV of the edge, that vertical distance falls to about 0.01 eV.", "Holes: 0.99 mₑ in the ab plane and 2500 along c, with a harmonic mean of 1.48. Their density-of-states mass, with all bands and valleys, is 5.48 mₑ. At the edge's own wavevector, the next band of its spin lies 1.00 eV lower. Among the states within 0.1 eV of the edge, that vertical distance falls to about 0.63 eV.", "The gap of these bands, 0.29 eV, is well under HSE06's, 1.29, but HSE06 can overstate the gaps of such compounds, so either may be the nearer.", "The real crystal may be a metal, without these band edges.", "The magnetic cell is twice as large as the crystal's primitive cell. That folds the bands, so the next band can be the same one, brought from another wavevector.", "The remaining notes are on the crystal's structure and ground state.", "Learned potentials relaxed some other structures of this formula and put them higher, and DFT didn't calculate them, so one may still be lower.", "The magnetic order is undecided, since the lowest states are too close to rank with confidence.", "The gap depends on the order: in r²SCAN+U and on the same k-points, another state, with a net moment of 4.0 μB per formula unit, has no gap."], "on_the_method": {"known_error": "We have no test on magnets or on bands as narrow as its electrons', whose masses depend strongly on the functional and the U, and whose real carriers often hop as small polarons."}}, "run_times": {"this_property": ["r²SCAN+U single point with band energies, 7 runs (26 atoms, 392 k-points, spin-polarised): from 20 s (bands at 1 k-point) to 1.7 min (bands at 320 k-points) on 16 vCPUs (AMD EPYC), summing to 6.3 min.", "BoltzTraP2, band interpolation and Boltzmann transport (26 atoms, 12 bands, 589 irreducible k-points): 26 s on 4 vCPUs (AMD EPYC).", "Together these used 1.7 vCPU-hours."]}}